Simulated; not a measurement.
{"formula": "LiMnP4O12", "space_group": "P1", "property": "relaxed structure and formation energy", "method": {"name": "r²SCAN+U (U = 1.7 eV on Mn)", "program": "dft", "known_error": "On oxides and halides with a U in our tests, it missed measured formation enthalpies by 0.03 eV per atom and volumes by 1% on average. Its competing phases and elements may have used any of our builds. Put on one zero, their energies agreed within 0.13 meV per atom in nine of ten, but about one magnetic run in fifty ended in another state."}, "notes": ["A learned potential took the relaxation's first steps, and DFT finished it. No distortion of lower symmetry was looked for, except any that an order of spins or orbitals brings, so the crystal may be unstable against one.", "The hull is built from a list of measured and predicted phases of these elements, in the same method. Most of those were relaxed by a learned potential and then loosely by DFT, which in a few left the potential's cell as it was.", "The energies of the metals with a U, and of O₂, F₂ and Cl₂, each have a shift that is fitted to measured formation enthalpies.", "A label such as P1 counts that element's sites, in the structure's order.", "The formation energy is relative to bcc Li, Mn's fitted energy, black P (measured enthalpies usually start from red P or else from white P, which lies higher) and O₂'s fitted energy.", "Its gap is called direct or indirect in the zone of the magnetic cell, which is twice as large as the crystal's primitive cell and folds its bands.", "In our tests on oxides, the gap in r²SCAN with a U missed measured ones by 0.5 eV on average, and was about as often too wide as too narrow.", "r²SCAN+U can choose the wrong magnetic order, or give one to a crystal that really has none."], "caution": "Some of these results are doubtful; see the notes after them.", "values": {"formation_energy_eV_per_atom": -2.38, "energy_above_hull_meV_per_atom": 22, "band_gap_eV": 1.77, "gap_is_direct": false, "least_direct_gap_eV": 1.78, "density_g_per_cm3": 2.66, "volume_Å3_per_atom": 13.08, "magnetic_order": "antiferromagnetic", "kind_of_order_is_decided_in_this_method": false, "net_moment_μB_per_formula_unit": 0.0, "dimensions_of_bonding": 3, "is_polar": true, "nearest_neighbours_Å": {"P–O": 1.46, "Li–O": 1.82, "Mn–O": 1.9}, "neighbours": {"Li": "4 O at 1.82 to 2.18 Å [LiO₄, with angles of 76 to 124°]", "Mn": "6 O (4 at 1.90 to 1.95 and 2 at 2.20 to 2.22 Å) [MnO₆ octahedron, uneven bonds, angles 86 to 93°]", "P1, P2, P3 and P4": "4 O at 1.46 to 1.62 Å", "O1 and O8": "1 P at 1.46 Å and 1 Li at 1.82 to 1.91 Å", "O2, O7, O10 and O11": "2 P at 1.59 to 1.62 Å (132 to 134° apart)", "O3 and O6": "1 P at 1.47 to 1.48 Å and 1 Mn at 2.20 to 2.22 Å (P–O–Mn 123 to 125°)", "O4 and O9": "1 P at 1.51 Å and 1 Mn at 1.90 Å (P–O–Mn 135 to 137°)", "O5 and O12": "1 P at 1.53 Å, 1 Mn at 1.94 to 1.95 Å and 1 Li at 2.11 to 2.18 Å"}, "shortest_distances_of_other_pairs_Å": {"Li–Mn": 3.11}, "lowest_mixture_of_other_formulas": [{"formula": "MnP3O9", "space_group": "Pccn", "share_of_atoms": 0.722, "formation_energy_eV_per_atom": -2.347, "structure_is_from": "the Materials Project"}, {"formula": "LiPO3", "space_group": "P2/c", "share_of_atoms": 0.278, "formation_energy_eV_per_atom": -2.547}], "energy_above_that_mixture_meV_per_atom": 22}, "structure": {"cell": {"a": 5.175, "b": 6.874, "c": 7.356, "alpha": 97.62, "beta": 102.68, "gamma": 108.95}, "sites": [["Li", "1a", 0.0016, 0.0079, -0.0045], ["Mn", "1a", 0.3671, 0.9891, 0.3842], ["P", "1a", 0.0217, 0.2802, 0.5184], ["P", "1a", 0.0435, 0.7095, 0.6292], ["P", "1a", 0.6937, 0.2695, 0.134], ["P", "1a", 0.7063, 0.6971, 0.2462], ["O", "1a", 0.0053, 0.8191, 0.7993], ["O", "1a", 0.0509, 0.4858, 0.6612], ["O", "1a", 0.2881, 0.2377, 0.5586], ["O", "1a", 0.2958, 0.8097, 0.5569], ["O", "1a", 0.428, 0.1585, 0.1934], ["O", "1a", 0.4412, 0.7402, 0.2005], ["O", "1a", 0.6757, 0.4903, 0.1024], ["O", "1a", 0.7514, 0.1607, 0.9715], ["O", "1a", 0.7593, 0.1027, 0.5211], ["O", "1a", 0.7626, 0.6419, 0.4506], ["O", "1a", 0.9662, 0.3428, 0.3159], ["O", "1a", 0.9699, 0.8724, 0.2346]], "relaxed_in": "r²SCAN+U (U = 1.7 eV on Mn)", "before_relaxation": {"source": "a calculated one from the Alexandria database", "space_group": "P1", "cell": {"a": 5.282, "b": 6.986, "c": 7.64, "alpha": 99.27, "beta": 102.06, "gamma": 108.73}, "sites": [["Li", "1a", 0, 0, 0], ["Mn", "1a", 0.3667, 0.9895, 0.3834], ["P", "1a", 0.0157, 0.2836, 0.5133], ["P", "1a", 0.0498, 0.718, 0.6242], ["P", "1a", 0.6884, 0.2617, 0.1389], ["P", "1a", 0.7126, 0.6944, 0.2509], ["O", "1a", 0.0124, 0.8283, 0.7918], ["O", "1a", 0.0573, 0.4959, 0.6528], ["O", "1a", 0.2752, 0.2372, 0.5489], ["O", "1a", 0.2985, 0.8162, 0.554], ["O", "1a", 0.4252, 0.152, 0.1951], ["O", "1a", 0.4539, 0.7407, 0.2089], ["O", "1a", 0.6706, 0.4809, 0.1105], ["O", "1a", 0.7466, 0.1515, 0.9794], ["O", "1a", 0.7557, 0.1141, 0.5219], ["O", "1a", 0.7713, 0.6488, 0.4512], ["O", "1a", 0.9579, 0.338, 0.3153], ["O", "1a", 0.9728, 0.8617, 0.233]]}}, "notes_on_the_results": {"notes": ["The lowest orders that were compared lie within 1 meV per magnetic atom of each other, so in this method the crystal would order only below about 10 K, if at all, unless other pairs of spins couple more strongly.", "Through its 4 O, Li shares an edge with 1 Mn, and corners with 4 P. Through its 6 O, Mn shares an edge with 1 Li, and corners with 6 P. Through its 4 O, each P shares corners with 0 to 2 Li, 1 to 2 Mn and 2 P (P–O–P 132 to 134°).", "Another structure of this formula, one from the Materials Project in space group Pbcn, lies 19 meV per atom below the crystal. That structure has a formation energy of −2.400 eV per atom and 13.3 Å³ per atom, and is listed with 72 atoms in its primitive cell. On its own mesh of k-points, that structure's gap is 1.6 eV in r²SCAN+U (a full calculation may find another magnetic order, and a gap that differs by about 1 eV).", "The magnetic order is undecided, since the lowest states are too close to rank with confidence.", "Occupations of the d shells' natural orbitals, out of 1 for each spin, with U = 1.7 eV on Mn: Mn, majority 1.00 × 2, 0.99 × 2, 0.40 and minority 0.22, 0.14, 0.07, 0.06 × 2.", "The electrons with a U may settle in several states, and this is the lowest that a search found in this cell."]}, "run_times": {"relaxation_and_ground_state": ["The learned potential PET-OMat, first guess at the structure, which DFT may not use (18 atoms): 15 s on 4 vCPUs (AMD EPYC).", "r²SCAN+U single point, 18 runs (spin-polarised): from 9 s (18 atoms, 48 k-points, light settings) to 88 s (36 atoms, 96 k-points) on 16 vCPUs, summing to 7.2 min.", "r²SCAN+U search for the lowest filling of the orbitals, 2 runs (spin-polarised, light settings): 29 s (18 atoms, 12 k-points) and 60 s (36 atoms, 8 k-points) on 4 vCPUs (Intel Xeon).", "r²SCAN+U relaxation (18 atoms, 48 k-points, spin-polarised, 9 steps): 61 s on 16 vCPUs (Intel Xeon).", "r²SCAN+U single point with band energies, 2 runs (36 atoms, 96 k-points, spin-polarised): 2.6 min (bands at 92 k-points) and 3.3 min (bands at 36 k-points) on 16 vCPUs (Intel Xeon).", "Together these used 3.9 vCPU-hours."]}}